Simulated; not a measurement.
{"molecule": "MoOCl3", "what": "How trichlorooxomolybdenum ionises, takes up an electron and breaks into ions, in the gas", "formula": "Cl3MoO", "about": "Each species is calculated as one molecule in vacuum, in its lowest form found. Molecules are chosen to fill series, and some have never been made.", "series": ["The ions of MOCl3, in the gas", "The ions of Mo(O)X3, in the gas", "The ions of MoOClₙ, in the gas", "Ions by the loss of O from MOCl3, in the gas", "Ions by the loss of O from Mo(O)X3, in the gas", "Ions by the loss of O from MoOClₙ, in the gas", "Ions by the loss of Cl from MOCl3, in the gas", "Ions by the loss of X from Mo(O)X3, in the gas", "Ions by the loss of Cl from MoOClₙ, in the gas"], "method": {"program": "PySCF 2.15.1, with density fitting. Our own code converges most of its orbitals, by direct minimisation, moves the atoms, and does some of its sums in a faster order.", "structures": "Relaxed in ωB97X-D3(BJ) and def2-TZVP (def2-SVP on C and H past 12 atoms), with core potentials beyond Kr, and with diffuse s and p functions for an anion. Differences of its forces gave the harmonic vibrations. Hirshfeld's charges and spins rest on spherical, spin-restricted Hartree–Fock atoms in their ground configurations, with fractional fillings.", "search": "A neutral's shapes, conformers and spins were searched with the learned potential OrbMol-v2, and then with DFT. Each ion was relaxed in its likely spins, first in def2-SVP, from the neutral's structure, from forms that the potential proposed and, with up to 8 atoms, from stretched and bent ones. It's the lowest form that any start reached, even if its bonds changed. Other isomers weren't searched for, and may lie lower.", "energies": "Differences of single points on those structures, with all electrons and scalar relativity (X2C), in x2c-TZVPPall with diffuse s, p and d functions (on H, x2c-TZVPall with a diffuse s). Each electronic state is the lowest found in ωB97X-D3(BJ), and the other methods start from it. Open shells are unrestricted, and so is a singlet where that was found to lower it. The main method is ωB97M-V, whose VV10 term is added after convergence, and B2GP-PLYP is a double hybrid. Each species has the spin that is lowest in ωB97M-V, unless all three other functionals put another lower. PBE0, and r²SCAN more so, tend to spread a hole or an extra electron too widely, which makes such ions too stable. An anion counts only if it holds its electron, in ωB97M-V and at its own structure, since the energy of one that doesn't depends on the basis.", "CCSD(T)": "On BHandHLYP's determinant of the same state, in x2c-QZVPPall with diffuse s to f functions (on H, x2c-TZVPPall with diffuse s and p). The empty orbitals are cut to the natural ones with fillings over about 10⁻⁴, and MP2 adds the rest. The valence is correlated, with the outer core of groups 1 to 12 and the filled d shell of groups 13 and 14. It isn't extrapolated to a complete basis.", "shared_terms": "Every method's value includes the same spin–orbit shift, from two-component X2C with Boettger's screening, in a split-valence basis, with 30% exact and 70% non-collinear Slater exchange, whose spin part is scaled where a transition metal's spin would otherwise change. In tests that scaling itself lowered a state by up to 0.14 eV (2% of an ionisation energy), and which states had it isn't recorded. The shift can also miss much of a degenerate level's lowering, which matters most in small radicals of heavy metals. Adiabatic values and thresholds are for 0 K, with the same unscaled zero-point energies. Vertical ones have none. An affinity is positive where the anion lies below the neutral.", "neutrals_whose_search_was_refined_in_PBE0-D3(BJ)_in_dft": ["MoOCl3", "MoCl3", "MoOCl2"]}, "checks_against_measurements": ["On 24 measured vertical ionisation energies of transition metals' compounds (d⁰ and d¹⁰ halides and oxides, metallocenes and two carbonyls), ωB97M-V is off by a mean of 0.22 eV (2.3%), which passes the limit of 5% that was set beforehand, as do its trends. It had no case like this one, so this counts as unchecked.", "On 23 measured adiabatic ionisation energies of transition metals' compounds (small oxides, carbonyls, Cp compounds and three monofluorides), ωB97M-V is off by a mean of 0.22 eV (2.9%), which passes the limit of 5% that was set beforehand, as do its trends. It had no case like this one, so this counts as unchecked.", "On 36 measured adiabatic electron affinities of transition metals' compounds (mostly oxides and carbonyls, with only two halides), ωB97M-V is off by a mean of 0.20 eV (9.8%), which passes the limit of 12% that was set beforehand, as do its trends. It had no case like this one, so this counts as unchecked.", "On 14 measured vertical detachment energies (two thirds of them of metal halides' closed-shell anions), ωB97M-V is off by a mean of 0.13 eV (2.7%), but that is too few to judge. It gave no value for 1 more. Its mean signed error is -2.0%, and its largest is 0.22 eV. Its differences between related molecules are 17% off, and 5 of the 5 that are clearly not zero have the right sign. The other methods' mean errors are PBE0-D3(BJ) 11.1% on 14, r²SCAN-D4 15.0% on 14, B2GP-PLYP-D3(BJ) 5.4% on 14, CCSD(T) 1.2% on 14.", "On 16 measured thresholds of dissociative ionisation (of halomethanes, three hydrides and three carbonyls), ωB97M-V is off by a mean of 0.25 eV (2.1%), which passes the limit of 3% that was set beforehand, as do its trends. It had no case like this one, so this counts as unchecked.", "Vertical affinities and the other thresholds have no check of their own."], "check_of_the_search": "120 of these molecules, of up to 25 atoms, were drawn at random and calculated again from other starts, with twice the search. Of 63 main-group ones, 59 kept their ionisation energies and adiabatic affinity within 0.05 eV (about 0.5% of an ionisation energy), and in 1 a value changed by over 0.2 eV or only one search found the ion. Of 57 with a transition metal, 54 kept their ionisation energies and adiabatic affinity within 0.05 eV (about 0.5% of an ionisation energy), and in none a value changed by over 0.2 eV or only one search found the ion.", "check_in_a_second_code": "Psi4 1.11 repeated ωB97M-V's single points for 56 small molecules drawn at random, from its own first guess and with no search for the electronic state. Of 99 adiabatic ionisation energies and affinities, 88 agree within 0.02 eV (about 0.2% of an ionisation energy, or 1% of an affinity), and 9 differ by over 0.1 eV. In 8 of those Psi4's total energies are the higher, as they would be if it stopped in a higher state. The median difference is 0.3 meV. ", "doubts": ["Some of these results are doubtful; see the notes after them."], "ionisation": {"vertical_ionisation_energy": {"eV": {"ωB97M-V": 9.19, "PBE0-D3(BJ)": 8.99, "r²SCAN-D4": 8.67, "B2GP-PLYP-D3(BJ)": 8.61, "CCSD(T)": 8.86}, "agreement": "They agree on its sign, and span 0.58 eV (6% of ωB97M-V's).", "of_which_eV": {"spin–orbit": 0.0}}, "adiabatic_ionisation_energy": {"eV": {"ωB97M-V": 8.84, "PBE0-D3(BJ)": 8.66, "r²SCAN-D4": 8.43, "B2GP-PLYP-D3(BJ)": 8.4, "CCSD(T)": 8.62}, "agreement": "They agree on its sign, and span 0.44 eV (5% of ωB97M-V's).", "of_which_eV": {"zero-point": 0.03, "spin–orbit": 0.0}}, "the_ion's_relaxation_from_the_neutral's_structure_in_ωB97M-V_eV": -0.38, "the_orbital_that_is_emptied_in_ωB97M-V": {"percent_on": {"Mo 4d": 58, "Cl 3p": 35}, "rms_radius_Å": 1.7, "without_that_electron_it_is_a": "singlet"}}, "attachment": {"vertical_electron_affinity": {"eV": {"ωB97M-V": 2.68, "PBE0-D3(BJ)": 2.53, "r²SCAN-D4": 2.3, "B2GP-PLYP-D3(BJ)": 2.34, "CCSD(T)": 2.5}, "agreement": "They agree on its sign, and span 0.38 eV (14% of ωB97M-V's).", "of_which_eV": {"spin–orbit": 0.0}}, "adiabatic_electron_affinity": {"eV": {"ωB97M-V": 3.24, "PBE0-D3(BJ)": 3.02, "r²SCAN-D4": 2.81, "B2GP-PLYP-D3(BJ)": 2.9, "CCSD(T)": 3.07}, "agreement": "They agree on its sign, and span 0.43 eV (13% of ωB97M-V's).", "of_which_eV": {"zero-point": 0.02, "spin–orbit": 0.0}}, "anion's_vertical_detachment_energy": {"eV": {"ωB97M-V": 3.65, "PBE0-D3(BJ)": 3.44, "r²SCAN-D4": 3.14, "B2GP-PLYP-D3(BJ)": 3.23, "CCSD(T)": 3.41}, "agreement": "They agree on its sign, and span 0.51 eV (14% of ωB97M-V's).", "of_which_eV": {"spin–orbit": -0.03}}, "the_ion's_relaxation_from_the_neutral's_structure_in_ωB97M-V_eV": -0.54, "the_extra_electron's_orbital_in_the_relaxed_anion_in_ωB97M-V": {"percent_on": {"Mo 4d": 66, "Cl 3p": 26, "O 2p": 4}, "rms_radius_Å": 1.6, "without_that_electron_it_is_a": "doublet"}}, "breaking": {"a_threshold_is": "The least energy that an electron has to bring, for two parts at rest in their lowest forms. An ion can appear later than that, since no barrier or rate of breaking is calculated, and attachment happens only at the molecule's resonances, which aren't calculated either. A negative threshold means that the step gives out energy. To break a bond into neutrals or an ion pair, an electron usually has to excite the molecule first, which can take several eV more than the energy given. Only the breaks that are listed were calculated, and another, such as one within a ligand or the loss of H2 or HX, may need less.", "breaks": [{"parts": [{"species": "MoCl3", "name": "molybdenum trichloride", "spins": {"MoCl3": "quartet", "MoCl3⁺": "triplet", "MoCl3⁻": "quintet"}, "in_ωB97M-V_eV": {"adiabatic ionisation energy": 9.11, "adiabatic electron affinity": 2.52}}, {"species": "O", "name": "oxygen atom", "spins": {"O": "triplet", "O⁺": "quartet", "O⁻": "doublet"}, "in_ωB97M-V_eV": {"adiabatic ionisation energy": 13.79, "adiabatic electron affinity": 1.47}}], "thresholds": [{"bond dissociation energy at 0 K": "MoOCl3 → MoCl3 + O", "eV": {"ωB97M-V": 5.81, "PBE0-D3(BJ)": 5.83, "r²SCAN-D4": 6.3, "B2GP-PLYP-D3(BJ)": 6.34, "CCSD(T)": 6.14}, "agreement": "They agree on its sign, and span 0.53 eV (9% of ωB97M-V's).", "of_which_eV": {"zero-point": -0.1, "spin–orbit": 0.0}}, {"dissociative ionisation": "e⁻ + MoOCl3 → MoCl3⁺ + O + 2 e⁻", "eV": {"ωB97M-V": 14.91, "PBE0-D3(BJ)": 14.8, "r²SCAN-D4": 15.07, "B2GP-PLYP-D3(BJ)": 15.2, "CCSD(T)": 15.13}, "agreement": "They agree on its sign, and span 0.40 eV (3% of ωB97M-V's).", "of_which_eV": {"zero-point": -0.09, "spin–orbit": -0.01}, "dissociation_energy_of_MoOCl3⁺_into_these_in_ωB97M-V_eV": 6.07}, {"dissociative ionisation": "e⁻ + MoOCl3 → MoCl3 + O⁺ + 2 e⁻", "eV": {"ωB97M-V": 19.59, "PBE0-D3(BJ)": 19.66, "r²SCAN-D4": 19.99, "B2GP-PLYP-D3(BJ)": 19.99, "CCSD(T)": 19.65}, "agreement": "They agree on its sign, and span 0.40 eV (2% of ωB97M-V's).", "of_which_eV": {"zero-point": -0.1, "spin–orbit": 0.0}, "dissociation_energy_of_MoOCl3⁺_into_these_in_ωB97M-V_eV": 10.75}, {"dissociative attachment": "e⁻ + MoOCl3 → MoCl3⁻ + O", "eV": {"ωB97M-V": 3.29, "PBE0-D3(BJ)": 3.43, "r²SCAN-D4": 3.99, "B2GP-PLYP-D3(BJ)": 3.95, "CCSD(T)": 3.66}, "agreement": "They agree on its sign, and span 0.70 eV (21% of ωB97M-V's).", "of_which_eV": {"zero-point": -0.12, "spin–orbit": 0.0}, "dissociation_energy_of_MoOCl3⁻_into_these_in_ωB97M-V_eV": 6.53}, {"dissociative attachment": "e⁻ + MoOCl3 → MoCl3 + O⁻", "eV": {"ωB97M-V": 4.34, "PBE0-D3(BJ)": 4.46, "r²SCAN-D4": 4.81, "B2GP-PLYP-D3(BJ)": 4.97, "CCSD(T)": 4.75}, "agreement": "They agree on its sign, and span 0.63 eV (15% of ωB97M-V's).", "of_which_eV": {"zero-point": -0.1, "spin–orbit": 0.0}, "dissociation_energy_of_MoOCl3⁻_into_these_in_ωB97M-V_eV": 7.58}, {"ion pair": "e⁻ + MoOCl3 → MoCl3⁺ + O⁻ + e⁻", "eV": {"ωB97M-V": 13.44, "PBE0-D3(BJ)": 13.44, "r²SCAN-D4": 13.58, "B2GP-PLYP-D3(BJ)": 13.83, "CCSD(T)": 13.73}, "agreement": "They agree on its sign, and span 0.39 eV (3% of ωB97M-V's).", "of_which_eV": {"zero-point": -0.09, "spin–orbit": -0.01}}]}, {"parts": [{"species": "MoOCl2", "name": "dichlorooxomolybdenum", "spins": {"MoOCl2": "triplet", "MoOCl2⁺": "doublet", "MoOCl2⁻": "doublet"}, "in_ωB97M-V_eV": {"adiabatic ionisation energy": 9.34, "adiabatic electron affinity": 2.21}}, {"species": "Cl", "name": "chlorine atom", "spins": {"Cl": "doublet", "Cl⁺": "triplet", "Cl⁻": "singlet"}, "in_ωB97M-V_eV": {"adiabatic ionisation energy": 12.99, "adiabatic electron affinity": 3.59}}], "thresholds": [{"bond dissociation energy at 0 K": "MoOCl3 → MoOCl2 + Cl", "eV": {"ωB97M-V": 3.22, "PBE0-D3(BJ)": 3.34, "r²SCAN-D4": 3.57, "B2GP-PLYP-D3(BJ)": 3.45, "CCSD(T)": 3.28}, "agreement": "They agree on its sign, and span 0.35 eV (11% of ωB97M-V's).", "of_which_eV": {"zero-point": -0.05, "spin–orbit": -0.04}}, {"dissociative ionisation": "e⁻ + MoOCl3 → MoOCl2⁺ + Cl + 2 e⁻", "eV": {"ωB97M-V": 12.56, "PBE0-D3(BJ)": 12.55, "r²SCAN-D4": 12.54, "B2GP-PLYP-D3(BJ)": 12.46, "CCSD(T)": 12.48}, "agreement": "They agree on its sign, and span 0.10 eV (1% of ωB97M-V's).", "of_which_eV": {"zero-point": -0.03, "spin–orbit": -0.04}, "dissociation_energy_of_MoOCl3⁺_into_these_in_ωB97M-V_eV": 3.71}, {"dissociative ionisation": "e⁻ + MoOCl3 → MoOCl2 + Cl⁺ + 2 e⁻", "eV": {"ωB97M-V": 16.2, "PBE0-D3(BJ)": 16.31, "r²SCAN-D4": 16.6, "B2GP-PLYP-D3(BJ)": 16.33, "CCSD(T)": 16.18}, "agreement": "They agree on its sign, and span 0.42 eV (3% of ωB97M-V's).", "of_which_eV": {"zero-point": -0.05, "spin–orbit": -0.01}, "dissociation_energy_of_MoOCl3⁺_into_these_in_ωB97M-V_eV": 7.36}, {"dissociative attachment": "e⁻ + MoOCl3 → MoOCl2⁻ + Cl", "eV": {"ωB97M-V": 1.01, "PBE0-D3(BJ)": 1.37, "r²SCAN-D4": 1.66, "B2GP-PLYP-D3(BJ)": 1.37, "CCSD(T)": 1.13}, "agreement": "They agree on its sign, and span 0.65 eV (64% of ωB97M-V's).", "of_which_eV": {"zero-point": -0.06, "spin–orbit": -0.05}, "dissociation_energy_of_MoOCl3⁻_into_these_in_ωB97M-V_eV": 4.25}, {"dissociative attachment": "e⁻ + MoOCl3 → MoOCl2 + Cl⁻", "eV": {"ωB97M-V": -0.37, "PBE0-D3(BJ)": -0.18, "r²SCAN-D4": 0.0, "B2GP-PLYP-D3(BJ)": -0.06, "CCSD(T)": -0.24}, "agreement": "They leave its sign open, as one is within 0.05 eV of zero, and span 0.37 eV (100% of ωB97M-V's).", "of_which_eV": {"zero-point": -0.05, "spin–orbit": 0.0}, "dissociation_energy_of_MoOCl3⁻_into_these_in_ωB97M-V_eV": 2.87}, {"ion pair": "e⁻ + MoOCl3 → MoOCl2⁺ + Cl⁻ + e⁻", "eV": {"ωB97M-V": 8.97, "PBE0-D3(BJ)": 9.03, "r²SCAN-D4": 8.97, "B2GP-PLYP-D3(BJ)": 8.95, "CCSD(T)": 8.96}, "agreement": "They agree on its sign, and span 0.08 eV (1% of ωB97M-V's).", "of_which_eV": {"zero-point": -0.03, "spin–orbit": 0.0}}]}], "notes": ["In ωB97M-V the lowest dissociative ionisation here is e⁻ + MoOCl3 → MoOCl2⁺ + Cl + 2 e⁻, at 12.56 eV. It's the lowest in the other methods too.", "In ωB97M-V the lowest dissociative attachment here is e⁻ + MoOCl3 → MoOCl2 + Cl⁻, at -0.37 eV. It's the lowest in the other methods too."]}, "structures": [{"species": "MoOCl3", "spin": "doublet", "⟨S²⟩_in_ωB97M-V": 0.75, "in_ωB97X-D3(BJ)": {"parts": [{"part": "Mo", "count": 1, "Hirshfeld_charge_e": 0.76, "Hirshfeld_spin": 0.76}, {"part": "O", "count": 1, "distances_Å": {"Mo–O": 1.638}, "Hirshfeld_charge_e": -0.27, "Hirshfeld_spin": -0.01}, {"part": "Cl", "count": 2, "distances_Å": {"Mo–Cl": 2.243}, "Hirshfeld_charge_e": -0.16, "Hirshfeld_spin": 0.07}, {"part": "Cl", "count": 1, "distances_Å": {"Mo–Cl": 2.24}, "Hirshfeld_charge_e": -0.16, "Hirshfeld_spin": 0.11}], "angles_degrees": {"Cl–Mo–Cl": [102, 103, 115], "Cl–Mo–O": [104, 115, 116]}, "zero_point_energy_eV": 0.193, "harmonic_wavenumbers_cm⁻¹": "39 104 137 154 242 421 445 448 1117", "atoms_Å": "Mo 0.000 0.000 0.000; O -0.156 -1.286 -1.003; Cl -1.935 0.843 0.761; Cl 0.909 -0.866 1.855; Cl 1.509 1.537 -0.628"}}, {"species": "MoOCl3⁺", "spin": "singlet", "spins_relaxed": ["singlet", "triplet"], "starts_relaxed": {"by the learned potential": 26, "by DFT": 10}, "in_ωB97X-D3(BJ)": {"parts": [{"part": "Mo", "count": 1, "Hirshfeld_charge_e": 0.94}, {"part": "O", "count": 1, "distances_Å": {"Mo–O": 1.622}, "Hirshfeld_charge_e": -0.15}, {"part": "Cl", "count": 3, "distances_Å": {"Mo–Cl": 2.16}, "Hirshfeld_charge_e": 0.07}], "angles_degrees": {"Cl–Mo–Cl": [111], "Cl–Mo–O": [108]}, "zero_point_energy_eV": 0.227, "harmonic_wavenumbers_cm⁻¹": "132 133 156 262 264 480 534 534 1163", "atoms_Å": "Mo 0.000 0.000 0.000; O -0.219 -1.133 -1.140; Cl -1.934 0.832 0.480; Cl 0.885 -0.958 1.722; Cl 1.316 1.508 -0.812"}}, {"species": "MoOCl3⁻", "spin": "triplet", "⟨S²⟩_in_ωB97M-V": 2.01, "spins_relaxed": ["singlet", "triplet"], "electronic_energies_of_other_low_spins_over_this_one_eV": {"singlet": {"ωB97M-V": 0.32, "PBE0-D3(BJ)": 0.28, "r²SCAN-D4": 0.23, "B2GP-PLYP-D3(BJ)": 0.29, "note": "This is a mixture of spins (⟨S²⟩ is 1.00 in ωB97M-V), so the pure singlet's gap may differ much. It's probably about twice as large."}}, "starts_relaxed": {"by the learned potential": 44, "by DFT": 18}, "in_ωB97X-D3(BJ)": {"parts": [{"part": "Mo", "count": 1, "Hirshfeld_charge_e": 0.53, "Hirshfeld_spin": 1.65}, {"part": "O", "count": 1, "distances_Å": {"Mo–O": 1.667}, "Hirshfeld_charge_e": -0.41, "Hirshfeld_spin": 0.01}, {"part": "Cl", "count": 3, "distances_Å": {"Mo–Cl": 2.357}, "Hirshfeld_charge_e": -0.38, "Hirshfeld_spin": 0.12}], "angles_degrees": {"Cl–Mo–Cl": [103], "Cl–Mo–O": [115]}, "zero_point_energy_eV": 0.171, "harmonic_wavenumbers_cm⁻¹": "70 71 118 203 205 341 360 361 1032", "atoms_Å": "Mo 0.000 0.000 0.000; O -0.211 -1.152 -1.186; Cl -1.954 1.168 0.611; Cl 0.813 -0.815 2.057; Cl 1.522 1.720 -0.531"}}], "notes_on_the_results": {"doubts": ["ωB97M-V is 0.41 eV from CCSD(T) for e⁻ + MoOCl3 → MoCl3 + O⁻ (and over 0.35 eV for 1 more threshold), so the main value is unsure.", "CCSD(T) is unsure, since its triples move it by 1.05 eV for e⁻ + MoOCl3 → MoCl3⁻ + O (and over 0.6 eV for 3 more thresholds)."]}, "run_times": ["ωB97X-D3(BJ) relaxations of a neutral species, with its vibrations, and its single points in four functionals and with spin–orbit coupling, and its ions at that structure, its Hartree–Fock orbitals and its dipole in small fields, in PySCF, 5 runs (1 to 5 atoms): 20 to 1,167 s each on 4 vCPUs (AMD EPYC).", "CCSD(T) in a quadruple-zeta basis, in PySCF, 18 runs (4 to 5 atoms): 207 to 3,253 s each on 16 vCPUs (AMD EPYC, Intel Xeon).", "search over the ions' shapes, conformers and spins, with the learned potential OrbMol-v2, 3 runs (4 to 5 atoms): 19 to 30 s each on 4 vCPUs (AMD EPYC).", "ωB97X-D3(BJ) relaxations of a cation, with its vibrations, and its single points in four functionals and with spin–orbit coupling, in PySCF, 5 runs (1 to 5 atoms): 7 to 843 s each on 4 vCPUs (AMD EPYC).", "ωB97X-D3(BJ) relaxations of an anion, with its vibrations, and its single points in four functionals and with spin–orbit coupling, in PySCF, 5 runs (1 to 5 atoms): 10 to 1,666 s each on 4 vCPUs (AMD EPYC).", "CCSD(T) in a quadruple-zeta basis, in PySCF, 6 runs (1 atoms): 5 to 10 s each on 4 vCPUs (AMD EPYC)."]}